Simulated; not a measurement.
{"formula": "La2ScAl2", "space_group": "P4/mbm", "property": "electric field gradients and quadrupole couplings", "method": {"name": "r²SCAN", "program": "dft", "known_error": "In our tests on 74 crystals, 83 quadrupole couplings of various elements lay typically 10% from the measured ones, and within 25% four times in five, though small ones can be far off."}, "notes": ["The gradients are for atoms at rest. Vzz is the tensor's principal value of largest size. A coupling is the size of eQVzz/h, for the isotope's tabulated quadrupole moment Q (Stone, IAEA, INDC(NDS)-0833, 2021)."], "caution": "Some of these results are doubtful; see the notes after them.", "values": {"sites": {"La": {"Vzz_1e21_V_per_m2": 9.35, "asymmetry": 0.41, "isotope": "139La", "quadrupole_coupling_size_MHz": 46.6, "highest_NQR_line_MHz": 9.81}, "Sc": {"Vzz_1e21_V_per_m2": 4.06, "asymmetry": 0.0, "isotope": "45Sc", "quadrupole_coupling_size_MHz": 21.6, "highest_NQR_line_MHz": 4.63}, "Al": {"Vzz_1e21_V_per_m2": -0.46, "asymmetry": 0.59, "Vzz_axis": "at right angles to c", "isotope": "27Al", "quadrupole_coupling_size_MHz": 1.63, "highest_NQR_line_MHz": 0.46}}}, "structure": {"cell": {"a": 7.792, "c": 4.726}, "sites": [["La", "4g", 0.1747, 0.6747, 0], ["Sc", "2b", 0, 0, 0.5], ["Al", "4h", 0.3783, 0.8783, 0.5]], "relaxed_in": "r²SCAN", "starting_structure": "a calculated one from the Alexandria database"}, "ground_state": {"method": "r²SCAN", "program": "dft", "energy_above_hull_meV_per_atom": 100, "magnetic_order": "none"}, "notes_on_the_results": {"notes": ["By Löwdin's projections, Al's p orbital along the axis of Vzz holds 0.90 electrons, and the two across it 0.79 each on average. These counts move charge from anions to cations, so they compare only between sites with like neighbours, and to about 0.03 electron. In our tests an imbalance of under 0.2 electron followed the gradient poorly.", "At La and Sc, a coarser mesh of k-points may change the gradient by up to a quarter, or by 0.04 × 10²¹ V/m² where it is small."]}, "run_times": {"this_property": ["r²SCAN single point with electric field gradients, 2 runs (10 atoms): 11 s (648 k-points) and 16 s (1,408 k-points) on 16 vCPUs (AMD EPYC).", "r²SCAN single point (10 atoms, 300 k-points): 24 s on 4 vCPUs (AMD EPYC).", "Together these used 8.8 vCPU-minutes."]}}